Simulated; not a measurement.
{"formula": "Ba2MgSi2O7", "space_group": "P-42_1m", "property": "point defect", "of": {"defect": "Al on Si's site"}, "method": {"name": "r²SCAN supercell at one k-point, searched from several starting structures in PBEsol, corrected for its size, and set against HSE06's band edges", "program": "VASP 6.6.1, with our DFT code for the band edges and the permittivity, and pydefect 0.10.1 for the correction", "known_error": "Twenty-four acceptors' levels were 0.26 eV from measured ones on average, and mostly too deep, and localised holes were up to 0.8 eV too deep; formation energies were 0.5 eV off for Schottky and Frenkel pairs, nearly all in halides, and a like calculation of neutral oxygen vacancies was 0.8 eV off."}, "notes": ["Charges from +1 to −1 were calculated, in a supercell of 48 atoms whose images lie 9.8 Å apart. There, at one mean-value k-point, away from Γ, VASP relaxed nine defect structures with PBEsol, and then, with r²SCAN, the best at each charge that the defect held. A relaxation stops, often at its first step in the second functional, once it is predicted to gain under 4 meV more in the first or 8 meV in the second, and that gain is counted. One that runs out of steps may have up to 50 meV left. The size correction (after Kumagai and Oba) uses a static permittivity of 7.4 to 8.0 by axis.", "The remaining notes are on the crystal's structure and ground state.", "The gap in r²SCAN is typically 20 to 30% too narrow, by our tests."], "caution": "Some of these results are doubtful; see the notes after them.", "values": {"host_band_gap_eV": 6.27, "stable_charges": [0, -1], "further_charges_may_be_stable": true, "transition_levels": [{"charges": "0/-1", "above_valence_band_eV": 1.97, "below_conduction_band_eV": 4.3, "kind": "hole localised at the defect"}], "formation_energy_with_fermi_level_at_valence_band_top_eV": {"+1": 1.72, "0": 1.51, "-1": 3.48}, "formation_energy_with_fermi_level_in_mid_gap_eV": 0.35, "growth_for_these_energies": {"favours_the_defect": "most", "chemical_potentials_from_elements_at_0_K_eV": {"Al": -6.77, "Si": -7.66}, "in_equilibrium_with": ["O₂ gas at 1000 K and 1 bar", "solid MgO from the Materials Project", "solid MgAl₂O₄ from the Materials Project", "solid Ba₂SiO₄ from the Materials Project"]}, "unpaired_electrons": {"0": 1, "-1": 0}, "capture_of_a_carrier": {"charge_before": 0, "captures": "electron", "zero_phonon_line_eV": 4.3, "relaxation_energy_eV": 1.28, "mean_phonon_energy_meV": 58, "huang_rhys_factor": 21.9, "classical_barrier_to_nonradiative_capture_eV": 1.79, "emission_peak_if_radiative_eV": 3.02, "emission_width_at_300_K_eV": 0.71}}, "structure": {"cell": {"a": 8.214, "c": 5.424}, "sites": [["Ba", "4e", 0.1648, 0.6648, 0.4899], ["Mg", "2a", 0, 0, 0], ["Si", "4e", 0.3629, 0.8629, 0.0448], ["O", "2c", 0, 0.5, 0.8616], ["O", "4e", 0.3593, 0.8593, 0.7487], ["O", "8f", 0.0778, 0.1944, 0.8226]], "relaxed_in": "r²SCAN", "starting_structure": "a calculated one from the Materials Project"}, "ground_state": {"method": "r²SCAN", "program": "our DFT code", "energy_above_hull_meV_per_atom": 0, "magnetic_order": "none"}, "notes_on_the_results": {"notes": ["Aligned by the mean electrostatic potential, HSE06's valence-band top lies 0.81 eV below r²SCAN's, and its conduction-band bottom 0.29 eV above r²SCAN's, whose gap is 5.17 eV with the supercell's settings. Unless it is said below, a deep level stays put while those edges move, so its depth changes by that edge's shift.", "At the level (0/−1) the hole is localised on a single O (one with 1 Al, 2 Ba and 1 Mg neighbours). Its energy is taken from the orbital that it empties, in the distorted cell with that orbital filled, since r²SCAN would spread it out, and moves with the valence-band top from r²SCAN to HSE06. It isn't known whether the defect can turn positive, since no starting structure put a second hole into the first one's distortion.", "At a charge of −1, it has 4 O at 1.73 to 1.77 Å, where Si had 4 O at 1.61 to 1.67 Å. At a charge of 0 the defect has the localised hole. 83% of its orbital is on one O. The O's bond to Al, of 1.76 Å, lengthens by 0.08 Å, its bond to Mg, of 1.93 Å, lengthens by 0.07 Å, and its 2 bonds to Ba, of 2.64 to 2.81 Å, lengthen by between 0.22 and 0.28 Å.", "At a charge of +1 it or the atoms near it can rearrange, but the best such structure that was found misses being stable by 0.21 eV where it comes nearest: it has 4 O at 1.68 to 1.78 Å, where Si had 4 O at 1.61 to 1.67 Å, and lies 0.4 Å off the site, and one O atom has moved 0.9 Å off its site, and two O have formed a bond of 1.56 Å.", "At a charge of 0 the defect can capture an electron from the conduction-band bottom, which frees 4.30 eV. The atoms then move, by 3.3 amu^½ Å in mass-weighted distance, and give 1.28 eV to phonons, so the emission peaks at 3.02 eV. Of that relaxation, 0.49 eV is the correction for the cell's size, mostly for the ions' polarisation beyond it. The motion and its forces are only those within the cell. By the forces that set off that motion, the phonons' mean energy is 58 meV, and so the Huang–Rhys factor is 22. That makes the band 0.64 eV wide at half its height in the cold, and 0.71 eV at 300 K. The two states' parabolas cross 1.8 eV up, which is the classical barrier to capture without light. Any error in HSE06's gap passes into these energies. Stiff modes rule the phonons' mean energy, so the Huang–Rhys factor is a lower bound. In our tests in GaN, this method's emission peaks were 0.15 to 0.9 eV too low.", "By this method a hole also traps itself in the perfect crystal, by 0.83 eV, so no more than the rest of its depth binds it to the defect.", "O₂ is taken as no richer than at 1000 K and 1 bar, and all else is at 0 K. With the Fermi level less than 2.79 eV below the conduction-band bottom its energy is below zero, so it would form until it had pushed the Fermi level back.", "Only the nearest neighbours are listed, so longer bonds may be left out. HSE06 often makes so wide a gap too narrow, by a few tenths of an eV or, in the widest, by over 2 eV, so levels may lie further from one edge or both than is given, and one just inside the true gap may be missed. The edges' error also passes into the formation energies of charged states, and of those with a shallow or localised carrier."]}, "run_times": {"this_property": ["Our DFT code, r²SCAN single point (24 atoms, 24 k-points): 11 s on 4 vCPUs (AMD EPYC).", "Our DFT code, HSE06 single point with band energies (24 atoms, 16 k-points, bands at 1 k-point): 58 s on 16 vCPUs (AMD EPYC).", "Our DFT code, r²SCAN single point with band energies (24 atoms, 54 k-points, bands at 4 k-points): 17 s on 4 vCPUs (AMD EPYC).", "Our DFT code, r²SCAN DFPT Γ-point phonons, permittivity and Born charges with their ground state (24 atoms, 24 k-points, further k-points of its own for the field's response): 50 s on 16 vCPUs (AMD EPYC).", "pydefect, finite-size charge corrections, 13 runs: 2 s each on 4 vCPUs (AMD EPYC), summing to 26 s.", "Its runs, timed or not, include those on the perfect crystal, and any on an element, but not those behind its hull of competing phases."]}}